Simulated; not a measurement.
{"formula": "Ti2C", "space_group": "Pnma", "property": "Bader charges", "method": {"name": "r²SCAN, with Bader's analysis of the density", "program": "our DFT code", "known_error": "In our tests on over 100 crystals, our DFT code's and VASP's mean charges of an element differed by 0.01 e in the median, and by about 0.3 e at most, in perchlorates, where our DFT code's match a calculation with all the electrons."}, "notes": ["Sites are numbered by element in the order of the structure's list, and are given only where an element's atoms differ by 0.05 e or more.", "A Bader charge is not an oxidation state: in a salt it's usually smaller, and in an alloy it also counts how the atoms share the space.", "Our own script averages the atoms' charges, and gives any maximum of the density on a bond between two like atoms of a non-metal or metalloid to those atoms.", "Electrons between the atoms, as in an electride, count as an atom's unless the density has a maximum there."], "caution": "The crystal's structure or ground state is in some doubt; see the notes after the results.", "structure": {"cell": {"a": 10.123, "b": 3.132, "c": 5.014}, "sites": [["Ti", "4c", 0.0204, 0.25, 0.2405], ["Ti", "4c", 0.2268, 0.25, 0.8519], ["C", "4c", 0.3714, 0.25, 0.552]], "relaxed_in": "r²SCAN", "starting_structure": "a calculated one from the Alexandria database"}, "values": {"mean_charges_e": {"Ti": 1.15, "C": -2.31}, "charges_of_unlike_sites_e": {"Ti1": 1.12, "Ti2": 1.19}, "mean_basin_volumes_Å3": {"Ti": 12.6, "C": 14.6}}, "ground_state": {"method": "r²SCAN", "program": "our DFT code", "energy_above_hull_meV_per_atom": 26, "magnetic_order": "none"}, "repeats": [{"of": "Bader's analysis", "report": ["The program critic2 divided VASP's r²SCAN density of our DFT code's structure among the atoms by Bader's method.", "Bader charges, in e, as each element's mean: Ti +1.14 and C −2.28."]}], "notes_on_the_results": {"notes": ["The remaining notes are on the crystal's structure and ground state.", "Another structure of this formula, one from the Materials Project in space group Fd-3m, lies 21 meV per atom below the crystal."]}, "run_times": {"this_property": ["Our DFT code, r²SCAN single point with Bader charges (12 atoms, 576 k-points): 16 s on 16 vCPUs (AMD EPYC)."]}}